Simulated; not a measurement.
{"formula": "C22H10O4", "space_group": "P-1", "property": "Bader charges", "method": {"name": "r²SCAN+rVV10, with Bader's analysis of the density", "program": "our DFT code", "known_error": "In our tests on over 100 crystals, our DFT code's and VASP's mean charges of an element differed by 0.01 e in the median, and by about 0.3 e at most, in perchlorates, where our DFT code's match a calculation with all the electrons."}, "notes": ["Sites are numbered by element in the order of the structure's list, and are given only where an element's atoms differ by 0.05 e or more.", "A Bader charge is not an oxidation state: in a salt it's usually smaller, and in an alloy it also counts how the atoms share the space.", "Our own script averages the atoms' charges, and gives any maximum of the density on a bond between two like atoms of a non-metal or metalloid to those atoms."], "caution": "The crystal's structure or ground state is in some doubt; see the notes after the results.", "values": {"mean_charges_e": {"C": 0.16, "H": 0.1, "O": -1.17}, "charges_of_unlike_sites_e": {"C1": 1.02, "C2": -0.04, "C3": -0.02, "C4": -0.02, "C5": -0.04, "C6": -0.03, "C7": -0.02, "C8": -0.03, "C9": 0.0, "C10": 1.02, "C11": -0.02, "H1": 0.07, "H2": 0.12, "H3": 0.13, "H4": 0.13, "H5": 0.07}, "mean_basin_volumes_Å3": {"C": 9.7, "H": 6.3, "O": 17.5}}, "structure": {"cell": {"a": 4.65, "b": 7.144, "c": 11.055, "alpha": 100.52, "beta": 92.69, "gamma": 97.47}, "sites": [["C", "2i", 0.0052, 0.2443, 0.0484], ["C", "2i", 0.0353, 0.7732, 0.8222], ["C", "2i", 0.1062, 0.3202, 0.3964], ["C", "2i", 0.1196, 0.8119, 0.5795], ["C", "2i", 0.1503, 0.3404, 0.2753], ["C", "2i", 0.2637, 0.9041, 0.797], ["C", "2i", 0.2624, 0.3752, 0.0244], ["C", "2i", 0.3042, 0.9243, 0.6762], ["C", "2i", 0.3177, 0.3865, 0.9033], ["C", "2i", 0.3931, 0.4813, 0.2523], ["C", "2i", 0.4461, 0.4899, 0.1218], ["H", "2i", 0.1518, 0.8263, 0.4849], ["H", "2i", 0.1752, 0.2989, 0.828], ["H", "2i", 0.2519, 0.4066, 0.4709], ["H", "2i", 0.4084, 0.9884, 0.8727], ["H", "2i", 0.4799, 0.0283, 0.6576], ["O", "2i", 0.1655, 0.8436, 0.0369], ["O", "2i", 0.4525, 0.4117, 0.6636]], "relaxed_in": "r²SCAN+rVV10", "starting_structure": "a measured one from the Crystallography Open Database"}, "ground_state": {"method": "r²SCAN+rVV10", "program": "our DFT code", "energy_above_hull_meV_per_atom": 242, "magnetic_order": "none"}, "notes_on_the_results": {"notes": ["The basins leave out 3% of the cell, where the density is under 0.001 electrons per bohr³.", "The remaining notes are on the crystal's structure and ground state.", "In our tests on crystals of molecules, so narrow a gap in r²SCAN+rVV10 was typically 25 to 40% narrower than HSE06's, which may itself be too narrow."]}, "run_times": {"this_property": ["Our DFT code, r²SCAN+rVV10 single point with Bader charges (36 atoms, 120 k-points): 18 s on 16 vCPUs (Intel Xeon)."]}}